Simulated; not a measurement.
{"formula": "Y2ZnS4", "space_group": "Fd-3m", "property": "electric field gradients and quadrupole couplings", "method": {"name": "r²SCAN", "program": "dft", "known_error": "In our tests on 74 crystals, 83 quadrupole couplings of various elements lay typically 10% from the measured ones, and within 25% four times in five, though small ones can be far off."}, "notes": ["The gradients are for atoms at rest. Vzz is the tensor's principal value of largest size. A coupling is the size of eQVzz/h, for the isotope's tabulated quadrupole moment Q (Stone, IAEA, INDC(NDS)-0833, 2021).", "The remaining notes are on the crystal's structure and ground state.", "A real form can lie above another if it is made at high pressure or temperature. DFT can also misrank two forms, as r²SCAN puts rutile above anatase, and hcp Co above bcc."], "caution": "The crystal's structure or ground state is in some doubt; see the notes after the results.", "structure": {"origin_choice": 2, "cell": {"a": 10.974}, "sites": [["Y", "16c", 0, 0, 0], ["Zn", "8b", 0.375, 0.375, 0.375], ["S", "32e", 0.2489, 0.2489, 0.2489]], "relaxed_in": "r²SCAN", "starting_structure": "a calculated one from the Materials Project"}, "values": {"sites": {"Y": {"Vzz_1e21_V_per_m2": 2.03, "asymmetry": 0.0}, "Zn": {"Vzz_1e21_V_per_m2": 0.0}, "S": {"Vzz_1e21_V_per_m2": 6.86, "asymmetry": 0.0, "Vzz_axis": "along ⟨111⟩ (towards a neighbouring Zn)", "isotope": "33S", "quadrupole_coupling_size_MHz": 11.5, "highest_NQR_line_MHz": 5.75}}}, "ground_state": {"method": "r²SCAN", "program": "dft", "energy_above_hull_meV_per_atom": 59, "magnetic_order": "none"}, "notes_on_the_results": {"notes": ["Among the atoms of S, Vzz lies along 4 different directions.", "By Löwdin's projections, S's p orbital along the axis of Vzz holds 1.60 electrons, and the two across it 1.67 each on average. These counts move charge from anions to cations, so they compare only between sites with like neighbours, and to about 0.03 electron. In our tests an imbalance of under 0.2 electron followed the gradient poorly.", "The remaining notes are on the crystal's structure and ground state.", "Another structure of this formula, one from the Materials Project in space group Pnma, lies 42 meV per atom below the crystal.", "At its size, the gap in r²SCAN is typically 20 to 40% too narrow, by our tests, and can be under half the real one."]}, "run_times": {"this_property": ["r²SCAN single point with electric field gradients (14 atoms, 5×5×5 k-mesh): 7 s on 4 vCPUs (AMD EPYC).", "r²SCAN single point (14 atoms, 5×5×5 k-mesh): 5 s on 4 vCPUs (AMD EPYC).", "Together these used 48 vCPU-seconds."]}}